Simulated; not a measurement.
{"formula": "Sr4ZrN4", "space_group": "P-1", "property": "spin–orbit splittings at the band edges", "method": {"name": "r²SCAN with spin–orbit coupling", "program": "dft", "known_error": "In our tests on 11 semiconductors with no atom heavier than tellurium, r²SCAN's split-off energies were typically 5% under the measured ones (in Carrier and Wei, arXiv:cond-mat/0403409), while its gaps are usually too narrow, and its spin splittings have had only one test against measurement (Sakano et al., arXiv:1205.3005)."}, "notes": ["The bands, and so the gap, were made self-consistent with spin–orbit coupling, with no atom moved.", "The crystal has an inversion, which with time reversal keeps every level twofold, so no band's spins are split.", "Coordinates of k are in the reciprocal axes of the conventional cell.", "The remaining notes are on the crystal's structure and ground state.", "The gap in r²SCAN is typically 20 to 30% too narrow, by our tests."], "values": {"r²SCAN_gap_without_the_coupling_eV": 1.27, "r²SCAN_gap_with_the_coupling_eV": 1.27, "valence_top_at": "zone-boundary point k = (0.5, 0.5, 0)", "conduction_bottom_at": "Γ", "valence_spin_splitting_meV": 0, "valence_spin_splitting_coefficient_α_eV_Å": 0, "conduction_spin_splitting_meV": 0, "conduction_spin_splitting_coefficient_α_eV_Å": 0}, "structure": {"cell": {"a": 6.48, "b": 6.47, "c": 9.686, "alpha": 79.84, "beta": 71.52, "gamma": 67.68}, "sites": [["Sr", "2i", 0.0199, 0.2693, 0.4283], ["Sr", "2i", 0.0934, 0.7552, 0.1794], ["Sr", "2i", 0.2624, 0.2518, 0.0181], ["Sr", "2i", 0.4546, 0.2338, 0.6059], ["Zr", "2i", 0.3481, 0.7156, 0.7595], ["N", "2i", 0.1391, 0.516, 0.804], ["N", "2i", 0.2037, 0.9718, 0.6159], ["N", "2i", 0.3235, 0.4826, 0.3692], ["N", "2i", 0.3399, 0.8691, 0.9347]], "relaxed_in": "r²SCAN", "starting_structure": "a calculated one from the Materials Project"}, "ground_state": {"method": "r²SCAN", "program": "dft", "energy_above_hull_meV_per_atom": 0, "magnetic_order": "none"}, "notes_on_the_results": {"notes": ["Without the coupling, neither edge is a threefold level that lies clear of the other bands, so no split-off energy is given."]}, "run_times": {"this_property": ["r²SCAN+SOC single point with band energies (18 atoms, 32 k-points, with a search for the band edges over many further k-points): 21 s on 16 vCPUs (AMD EPYC)."]}}